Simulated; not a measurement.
{"formula": "Pb5(PO4)3Cl", "space_group": "P6_3/m", "property": "relaxed structure and ground state", "method": {"name": "HSEsol", "program": "dft", "in_general": "The crystal is relaxed with density functional theory in a plane-wave PAW code, using HSEsol, a hybrid of PBEsol with a quarter of exact exchange at short range, with spin. DFT starts from a learned potential's guess (PET-MAD or PET-OMat) where that lies near the starting structure, and from the starting structure too where the guess goes far. A few collinear magnetic orders are tried wherever a moment survives, and the relaxation keeps the starting symmetry unless such an order lowers it. All this is at 0 K, for perfectly ordered crystals, without zero-point energy, spin–orbit coupling, a Hubbard U or long-range dispersion forces. Here r²SCAN relaxes each crystal first and searches its magnetic orders. HSEsol then relaxes it again on a coarser k-mesh, and its energy is corrected to the usual mesh by the change that r²SCAN shows between the two. In HSE06, where we tested it, that leaves an error of about 2 meV per atom in an insulator, and up to 20 in a metal. Where both functionals give a crystal no moments and a gap of over 0.15 eV, and r²SCAN shows that the coarser mesh displaces its structure, that is corrected in the same way.", "caveats": ["Spin–orbit coupling, which is left out, may narrow this gap. In our tests on 186 insulators with lead, pooled over methods from PBE and r²SCAN to hybrids and G₀W₀, it took 0.3 eV off the gap in the median, and up to 1.4.", "HSEsol keeps HSE06's screening length, which HSE06's authors chose partly by its agreement with 13 solids' measured band gaps, and this crystal may have been among them."]}, "structure": {"cell": {"a": 9.962, "c": 7.25}, "sites": [["Pb", "4f", "1/3", "2/3", 0.0058], ["Pb", "6h", 0.2574, 0.0133, 0.25], ["P", "6h", 0.4114, 0.3782, 0.25], ["O", "6h", 0.1419, 0.6541, 0.25], ["O", "6h", 0.5278, 0.1193, 0.25], ["O", "12i", 0.0891, 0.3613, 0.5795], ["Cl", "2b", 0, 0, 0]], "relaxed_in": "HSEsol", "starting_structure": "a measured one from the Crystallography Open Database", "before_relaxation": {"space_group": "P6_3/m", "cell": {"a": 10.002, "c": 7.341}, "sites": [["Pb", "4f", "1/3", "2/3", 0.0048], ["Pb", "6h", 0.2547, 0.006, 0.25], ["P", "6h", 0.4104, 0.3785, 0.25], ["O", "6h", 0.1437, 0.6554, 0.25], ["O", "6h", 0.5248, 0.1154, 0.25], ["O", "12i", 0.0866, 0.3616, 0.5802], ["Cl", "2b", 0, 0, 0]]}}, "values": {"volume_Å3_per_atom": 14.83, "density_g_per_cm3": 7.23, "formation_energy_eV_per_atom": -1.961, "band_gap_eV": 4.47, "least_direct_gap_eV": 4.72, "magnetic_order": "none"}, "measured": ["Measured at an unlisted temperature: a = 10.002 Å and c = 7.341 Å (Mills et al., American Mineralogist 97, 415, 2012; COD 9016900). The relaxed volume is 2.0% smaller. In the measured cell, the relaxed fractional coordinates put every atom within 0.07 Å of its measured place."], "notes_on_the_results": {"notes": ["Relaxed Pb₅(PO₄)₃Cl: space group P6_3/m, 42 atoms in the primitive cell, 14.83 Å³ per atom, 7.23 g/cm³", "Neighbours: Pb1 has 9 O (3 at 2.56, 3 at 2.64 and 3 at 2.86 Å). Pb2 has 5 O (1 at 2.35, 2 at 2.57 and 2 at 2.63 Å) and 2 Cl at 3.09 Å [1 more O at 3.16 Å]. P has 4 O (1 at 1.53, 2 at 1.54 and 1 at 1.55 Å). O1 has 1 P at 1.53 Å and 2 Pb at 2.56 Å. O2 has 1 P at 1.55 Å and 3 Pb (1 at 2.35 and 2 at 2.64 Å). O3 has 1 P at 1.54 Å and 3 Pb (1 at 2.57, 1 at 2.63 and 1 at 2.86 Å). Cl has 6 Pb at 3.09 Å. The shortest Pb–P distance is 3.16 Å and Pb–Pb 3.54 Å.", "Formation energy: −1.961 eV per atom, from fcc Pb (space group Fm-3m), black P (space group Cmce; measured enthalpies usually start from red P or else from white P, which lies higher), O₂ molecules and Cl₂ molecules.", "Magnetism: no moments.", "r²SCAN had relaxed the crystal to 15.20 Å³ per atom.", "Band gap (HSEsol): 4.47 eV, indirect, from a point near k = (0, 0, 0.39) to Γ. The least direct gap is 4.72 eV, at a point near k = (0, 0, 0.11). Spin–orbit coupling, which is left out, may narrow this gap. In our tests on 186 insulators with lead, pooled over methods from PBE and r²SCAN to hybrids and G₀W₀, it took 0.3 eV off the gap in the median, and up to 1.4. On this structure r²SCAN's gap is 3.86 eV, and its least direct gap is 4.09 eV. Here k is in the reciprocal axes of the conventional cell."]}, "run_times": {"this_calculation": ["The learned potential PET-MAD, first guess at the structure, which DFT may not use (42 atoms): 20 s on 4 vCPUs (AMD EPYC).", "r²SCAN single point, 2 runs (42 atoms): 15 s (80 k-points) and 25 s (36 k-points, spin-polarised) on 16 vCPUs.", "r²SCAN single point (42 atoms, 12 k-points): 23 s on 4 vCPUs (AMD EPYC).", "r²SCAN relaxation, 2 runs (42 atoms): 14 s (80 k-points, 2 steps) and 24 s (36 k-points, 6 steps) on 16 vCPUs.", "HSEsol relaxation (42 atoms, 12 k-points, 9 steps): 14 min on 16 vCPUs (Intel Xeon).", "r²SCAN single point with band energies, 2 runs (42 atoms, 36 k-points): 12 s (bands at 15 k-points) and 19 s (bands at 49 k-points) on 16 vCPUs (Intel Xeon).", "HSEsol single point with band energies (42 atoms, 12 k-points, bands at 2 k-points): 2.6 min on 16 vCPUs (AMD EPYC).", "Together these used 4.9 vCPU-hours."]}}